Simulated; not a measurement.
{"material": "amorphous SiO₂/largely crystalline HfO₂ with an oxide layer of 50% Be and 50% Nb, at 10.9×10¹⁴ cations/cm²", "family": "thinner and thicker dipole layers between amorphous silica and largely crystalline hafnia", "design": {"dopant": "Nb", "codopant": "Be", "share": 50, "cations": 12}, "added_cations_1e14_per_cm2": {"Be": 5.44, "Nb": 5.44}, "method": "Learned potentials made this structure. NEP89 quenched the two films, and PET-MAD relaxed them, and then, with every mass set to 25 u, melted the middle of the stack at 5000 K, held it at 3200 K for 4.5 ps, cooled it to 1400 K in 9 ps and then to 100 K, and relaxed it. r²SCAN at 500 eV (PAW, Γ point, dipole correction) then relaxed it for up to 12 steps, towards 0.12 eV/Å. Atoms tagged 0 stayed where the potentials put them, and those tagged 2 moved as one body. The undoped stacks' and crystalline oxides' values were calculated beforehand in the DFT code, with the same PAW files. A threshold shift is the vacuum step of a blank, which is the same stack with a layer of HfO₂, less this stack's. The blank's layer has as many cations as this one. What HSE06 adds to the blank is taken from a blank with eight. No cell was tested for whether bonds still join the silica to the hafnia.", "check_against_measurements": "At this dose the method failed its check. With La, Al and Y, mean shifts from the blank were 0.37 V off, where predicting no shift gives 0.29, though the three came out in the measured order. From the stack with no layer, which wasn't the check's zero, they were 0.20 V off. The measured values were interpolated or scaled from other doses, and the other elements and quantities are unchecked at this one. No measured shift was compared for Be. No measured shift was compared for Nb.", "limits": "There is no silicon channel, gate metal or fixed charge, and the layer was put at the interface by hand. The potentials have no explicit long-range electrostatics. PET-MAD's energies favour large dipoles more than r²SCAN's do, so it probably exaggerates differences between layers. The slab's free faces can set its gap. The melt's height is fixed by an assumed volume for each oxide, which the added thickness mostly repeats.", "note": "This is one small glass. Its step scatters from glass to glass by 0.6 to 1.2 V, depending on the layer, so only the mean of many is a prediction. A state's shares are as the DFT code divides it among the atoms, and another division would give other shares.", "zero_of_the_shifts": "The blank only adds HfO₂ to HfO₂, which should shift nothing, yet its vacuum step lies 0.41 ± 0.05 V from that of the stack with no layer, for an unknown cause. So the zero of these shifts is unsure by about that much, and those from the blank were mostly more negative than the measured ones. This layer's mean shift is negative from the blank and positive from the stack with no layer, so the calculation doesn't show which way it moves a threshold.", "threshold_shift_of_all_cells_V": {"mean": -0.128, "standard_error": 0.07, "cells": 126, "mean_from_the_stack_with_no_layer": 0.292}, "r2SCAN": {"vacuum_step_hafnia_less_silica_eV": -3.182, "slab_gap_eV": 2.904, "highest_filled_state_shares": {"O": 0.95, "Si": 0.03, "Hf": 0.0, "Nb": 0.01, "Be": 0.02}, "lowest_empty_state_shares": {"O": 0.35, "Si": 0.0, "Hf": 0.03, "Nb": 0.6, "Be": 0.01}, "threshold_shift_V": 1.299, "largest_force_left_eV_per_angstrom": 0.113, "dopants": {"Be": {"effective_coordination_number": 3.2, "oxygen_bond_angstrom": 1.563, "share_of_its_oxygens_on_Si": 0.25, "share_of_its_oxygens_on_Hf": 0.5}, "Nb": {"effective_coordination_number": 4.44, "oxygen_bond_angstrom": 1.921, "share_of_its_oxygens_on_Si": 0.29, "share_of_its_oxygens_on_Hf": 0.5}}, "Si_O_Si_bridges": 39, "oxygens_on_one_Si": 18, "O_O_bonds": 0}, "structure_from_the_learned_potentials": {"cell_angstrom": [10.5, 10.5, 30.0], "elements": "O O O Si O O O Si Si Si O O O O Si O O O O O O O O O O Si Si O O O Si Si O Si O O Si O O O Si Si Si O Si O O Si O O O O O O O O Si O Si O O Si Si O Si O Si Si O Si O O O Hf O O Hf O O Hf O O O Hf O O Hf Hf Hf O O Hf Hf O O O Hf Hf O O O O O O O Hf O Hf Hf Hf O O O O O O O Hf O O Hf O O Hf O Hf O O O Hf Hf O Hf O O O O O O O O Hf Hf O O Nb Be Nb O O O O Be O O O O Nb Nb O O O Nb Nb O O Be O Be O O O Be O Be O O", "tags": "100111011010110110000010100110101110001000001010011100100010110000110111221221111112122221112211212222122111121212221111221121111111212112222121111111111111111111111111111111111", "positions_angstrom": [[5.983, 0.663, 11.607], [8.244, 7.063, 5.215], [1.873, 1.411, 7.034], [1.996, 3.807, 11.432], [1.727, 5.2, 12.228], [2.413, 6.397, 10.211], [1.326, 9.439, 7.304], [5.251, 7.194, 12.246], [10.039, 2.733, 9.697], [7.905, 9.722, 8.511], [4.925, 2.528, 12.993], [9.821, 8.393, 6.494], [8.179, 9.811, 12.057], [0.959, 3.221, 10.356], [4.308, 3.884, 6.424], [3.101, 4.024, 15.676], [5.802, 3.53, 10.022], [9.495, 9.501, 8.84], [7.973, 9.884, 5.3], [5.726, 4.216, 5.7], [7.394, 2.097, 5.568], [3.8, 10.243, 7.529], [10.154, 6.967, 14.049], [7.485, 3.846, 7.617], [7.364, 5.62, 9.585], [7.238, 3.66, 6.004], [0.405, 1.994, 6.784], [9.33, 1.701, 10.691], [4.496, 3.519, 17.824], [1.698, 5.361, 7.77], [2.46, 0.336, 17.068], [2.68, 9.256, 8.151], [1.073, 6.468, 16.386], [0.667, 8.25, 13.759], [7.079, 4.221, 12.131], [7.784, 0.582, 7.63], [1.443, 4.853, 6.24], [3.001, 4.612, 5.729], [1.755, 9.685, 21.095], [8.394, 4.509, 5.226], [8.338, 4.94, 8.475], [3.43, 1.327, 7.424], [1.965, 6.646, 8.71], [0.536, 7.417, 8.767], [6.764, 9.78, 11.317], [4.382, 4.26, 8.028], [9.332, 4.165, 9.476], [0.031, 8.687, 7.896], [7.431, 8.528, 7.472], [2.484, 9.621, 9.699], [4.16, 6.938, 15.592], [3.393, 0.543, 12.083], [0.649, 3.451, 6.147], [0.347, 5.81, 5.437], [6.939, 9.746, 9.727], [4.195, 2.248, 6.337], [9.213, 5.822, 5.752], [9.158, 5.789, 7.379], [6.478, 4.832, 10.729], [9.852, 1.128, 5.904], [10.427, 9.661, 13.747], [4.068, 2.904, 16.334], [8.248, 0.815, 6.076], [3.086, 7.684, 8.091], [8.273, 8.459, 6.057], [10.147, 2.132, 8.179], [2.254, 6.692, 11.789], [4.331, 3.358, 9.39], [3.798, 1.894, 8.896], [4.859, 0.912, 12.715], [1.876, 8.238, 14.885], [1.23, 7.856, 12.26], [9.177, 0.991, 22.509], [5.254, 9.828, 23.21], [10.088, 5.73, 20.774], [3.98, 2.685, 24.407], [5.453, 6.148, 22.897], [6.562, 8.631, 19.186], [9.509, 7.89, 22.007], [0.828, 4.186, 20.092], [7.418, 1.904, 14.302], [2.766, 4.332, 19.94], [3.583, 7.858, 18.569], [2.873, 7.711, 24.154], [4.461, 6.159, 20.543], [1.085, 4.361, 22.714], [5.347, 2.615, 22.867], [7.807, 0.948, 24.045], [0.416, 6.357, 22.697], [8.053, 10.264, 15.673], [4.562, 2.111, 20.528], [4.985, 9.434, 18.435], [2.633, 4.364, 24.016], [3.434, 9.666, 24.602], [8.88, 3.762, 22.161], [7.287, 6.604, 21.861], [0.015, 2.559, 22.974], [9.183, 1.437, 20.293], [6.052, 8.097, 23.699], [6.902, 5.936, 24.394], [3.839, 4.268, 22.371], [6.368, 4.334, 22.49], [0.978, 3.649, 18.094], [8.767, 9.469, 24.007], [1.179, 8.306, 23.244], [5.869, 2.406, 19.048], [8.278, 6.493, 19.129], [9.595, 10.456, 16.8], [7.94, 5.082, 20.568], [8.028, 7.57, 23.568], [0.632, 2.305, 20.918], [9.176, 2.618, 24.526], [8.449, 4.193, 14.458], [1.502, 2.694, 24.579], [1.604, 6.12, 24.458], [1.157, 0.702, 23.038], [8.047, 6.709, 15.892], [2.751, 7.992, 20.477], [5.144, 0.053, 14.058], [4.241, 9.696, 20.421], [10.264, 9.798, 22.445], [3.907, 7.738, 22.495], [3.405, 9.532, 16.766], [2.977, 0.736, 20.573], [6.191, 0.005, 24.785], [9.651, 7.901, 19.791], [7.319, 1.654, 20.145], [2.579, 0.625, 18.664], [7.357, 3.028, 17.548], [7.321, 7.695, 17.566], [9.726, 0.532, 12.313], [9.132, 8.769, 17.93], [7.939, 4.262, 23.892], [9.501, 2.053, 16.04], [6.47, 0.887, 22.48], [1.008, 7.714, 19.438], [10.01, 2.143, 13.53], [6.701, 2.701, 24.375], [9.332, 5.994, 23.904], [3.857, 0.889, 22.531], [4.058, 5.976, 24.416], [6.204, 0.417, 15.675], [2.732, 1.084, 24.178], [2.1, 6.288, 21.472], [1.909, 2.786, 12.753], [4.532, 5.412, 18.742], [8.883, 2.486, 14.582], [6.396, 3.458, 13.774], [9.556, 1.234, 18.363], [5.739, 8.576, 11.597], [5.448, 5.972, 11.193], [6.248, 4.382, 19.659], [2.361, 10.26, 10.996], [5.779, 6.27, 17.784], [5.549, 0.804, 17.781], [2.971, 5.703, 17.602], [3.39, 3.803, 10.639], [2.785, 7.59, 16.472], [9.338, 5.673, 15.142], [6.016, 8.979, 16.666], [1.1, 0.422, 11.631], [5.976, 7.037, 13.643], [9.124, 3.142, 17.547], [1.509, 4.65, 16.54], [9.224, 3.558, 19.538], [3.019, 1.65, 16.349], [0.702, 3.099, 13.767], [9.686, 4.847, 16.893], [5.353, 6.283, 14.756], [3.634, 7.174, 12.449], [9.578, 9.93, 20.514], [1.022, 10.42, 16.541], [3.274, 5.174, 21.147], [0.632, 4.214, 14.861], [2.095, 1.307, 12.37], [5.381, 2.369, 15.601], [5.702, 4.789, 14.804]]}, "structure_after_r2SCAN": {"cell_angstrom": [10.5, 10.5, 30.0], "elements": "O O O Si O O O Si Si Si O O O O Si O O O O O O O O O O Si Si O O O Si Si O Si O O Si O O O Si Si Si O Si O O Si O O O O O O O O Si O Si O O Si Si O Si O Si Si O Si O O O Hf O O Hf O O Hf O O O Hf O O Hf Hf Hf O O Hf Hf O O O Hf Hf O O O O O O O Hf O Hf Hf Hf O O O O O O O Hf O O Hf O O Hf O Hf O O O Hf Hf O Hf O O O O O O O O Hf Hf O O Nb Be Nb O O O O Be O O O O Nb Nb O O O Nb Nb O O Be O Be O O O Be O Be O O", "tags": "100111011010110110000010100110101110001000001010011100100010110000110111221221111112122221112211212222122111121212221111221121111111212112222121111111111111111111111111111111111", "positions_angstrom": [[5.917, 0.661, 11.574], [8.244, 7.063, 5.215], [1.873, 1.411, 7.034], [1.959, 3.755, 11.424], [1.669, 5.146, 12.22], [2.393, 6.357, 10.208], [1.326, 9.439, 7.304], [5.166, 7.184, 12.203], [10.003, 2.71, 9.685], [7.905, 9.722, 8.511], [4.849, 2.506, 12.974], [9.821, 8.393, 6.494], [8.074, 9.764, 12.058], [0.926, 3.158, 10.361], [4.308, 3.884, 6.424], [2.957, 3.91, 15.614], [5.781, 3.527, 10.027], [9.495, 9.501, 8.84], [7.973, 9.884, 5.3], [5.726, 4.216, 5.7], [7.394, 2.097, 5.568], [3.8, 10.243, 7.529], [10.004, 6.888, 13.972], [7.485, 3.846, 7.617], [7.364, 5.614, 9.599], [7.238, 3.66, 6.004], [0.405, 1.994, 6.784], [9.282, 1.662, 10.669], [4.361, 3.461, 17.778], [1.698, 5.361, 7.77], [2.392, 0.201, 17.013], [2.68, 9.256, 8.151], [0.91, 6.351, 16.296], [0.529, 8.163, 13.698], [6.985, 4.24, 12.15], [7.784, 0.582, 7.63], [1.443, 4.853, 6.24], [3.001, 4.612, 5.729], [1.66, 9.53, 21.048], [8.394, 4.509, 5.226], [8.338, 4.94, 8.475], [3.43, 1.327, 7.424], [1.965, 6.646, 8.71], [0.536, 7.417, 8.767], [6.672, 9.759, 11.288], [4.382, 4.26, 8.028], [9.318, 4.154, 9.489], [0.031, 8.687, 7.896], [7.431, 8.528, 7.472], [2.481, 9.597, 9.703], [4.048, 6.847, 15.496], [3.321, 0.534, 12.048], [0.649, 3.451, 6.147], [0.347, 5.81, 5.437], [6.914, 9.716, 9.714], [4.195, 2.248, 6.337], [9.213, 5.822, 5.752], [9.158, 5.789, 7.379], [6.435, 4.848, 10.711], [9.852, 1.128, 5.904], [10.297, 9.577, 13.748], [3.943, 2.824, 16.295], [8.248, 0.815, 6.076], [3.086, 7.684, 8.091], [8.273, 8.459, 6.057], [10.147, 2.132, 8.179], [2.188, 6.637, 11.774], [4.313, 3.356, 9.386], [3.798, 1.894, 8.896], [4.784, 0.897, 12.673], [1.746, 8.127, 14.818], [1.125, 7.78, 12.219], [9.018, 0.85, 22.457], [5.094, 9.687, 23.157], [9.954, 5.594, 20.724], [3.82, 2.544, 24.355], [5.293, 6.007, 22.845], [6.505, 8.572, 19.134], [9.359, 7.759, 21.944], [0.69, 4.059, 20.032], [7.307, 1.828, 14.297], [2.615, 4.239, 19.871], [3.542, 7.686, 18.538], [2.714, 7.57, 24.101], [4.316, 6.04, 20.508], [0.926, 4.22, 22.662], [5.187, 2.474, 22.815], [7.648, 0.807, 23.993], [0.256, 6.216, 22.645], [7.929, 10.166, 15.674], [4.437, 1.991, 20.499], [4.901, 9.32, 18.387], [2.474, 4.223, 23.964], [3.275, 9.525, 24.55], [8.733, 3.63, 22.122], [7.138, 6.463, 21.817], [-0.145, 2.418, 22.922], [9.037, 1.322, 20.232], [5.893, 7.956, 23.646], [6.742, 5.795, 24.342], [3.68, 4.127, 22.319], [6.208, 4.193, 22.438], [0.842, 3.522, 18.033], [8.608, 9.328, 23.955], [1.019, 8.165, 23.192], [5.723, 2.327, 19.01], [8.161, 6.407, 19.084], [9.511, 10.371, 16.72], [7.819, 4.979, 20.474], [7.869, 7.429, 23.516], [0.457, 2.184, 20.866], [9.016, 2.477, 24.474], [8.343, 4.091, 14.452], [1.343, 2.553, 24.527], [1.444, 5.979, 24.406], [0.998, 0.561, 22.986], [7.95, 6.611, 15.846], [2.661, 7.83, 20.433], [5.043, 0.024, 14.017], [4.163, 9.539, 20.406], [10.105, 9.657, 22.393], [3.747, 7.597, 22.443], [3.32, 9.39, 16.71], [2.885, 0.556, 20.529], [6.031, -0.136, 24.732], [9.563, 7.803, 19.712], [7.178, 1.605, 20.121], [2.54, 0.436, 18.613], [7.231, 2.914, 17.495], [7.248, 7.64, 17.488], [9.637, 0.467, 12.26], [9.069, 8.661, 17.863], [7.78, 4.121, 23.84], [9.427, 1.943, 15.991], [6.311, 0.746, 22.428], [0.922, 7.554, 19.395], [9.902, 2.061, 13.495], [6.541, 2.56, 24.323], [9.172, 5.853, 23.852], [3.697, 0.748, 22.479], [3.899, 5.835, 24.364], [6.096, 0.373, 15.628], [2.573, 0.944, 24.125], [1.969, 6.151, 21.467], [1.823, 2.726, 12.746], [4.406, 5.375, 18.658], [8.774, 2.393, 14.542], [6.317, 3.432, 13.759], [9.392, 1.106, 18.309], [5.601, 8.598, 11.583], [5.387, 5.992, 11.127], [6.109, 4.313, 19.594], [2.322, 10.228, 10.99], [5.688, 6.2, 17.732], [5.426, 0.715, 17.76], [2.828, 5.614, 17.502], [3.36, 3.77, 10.647], [2.668, 7.478, 16.366], [9.249, 5.589, 15.095], [5.903, 8.878, 16.626], [1.031, 0.321, 11.645], [5.914, 6.988, 13.584], [8.998, 3.037, 17.482], [1.374, 4.542, 16.486], [9.086, 3.452, 19.476], [2.929, 1.542, 16.333], [0.583, 3.026, 13.705], [9.552, 4.755, 16.87], [5.27, 6.223, 14.673], [3.554, 7.12, 12.459], [9.473, 9.81, 20.457], [0.945, 10.295, 16.515], [3.128, 5.044, 21.092], [0.491, 4.128, 14.81], [2.004, 1.253, 12.35], [5.27, 2.31, 15.58], [5.608, 4.74, 14.81]]}, "run_times": ["melt and quench of 2 cells with the learned potential PET-MAD, 64 runs (177 atoms): 2,100 to 5,420 s each on 4 vCPUs (AMD EPYC, Intel Xeon).", "r²SCAN relaxation, 127 runs (177 atoms): 115 to 738 s each on 16 vCPUs (AMD EPYC, Intel Xeon).", "HSE06 single point, 4 runs (177 atoms): 435 to 541 s each on 16 vCPUs (AMD EPYC)."]}